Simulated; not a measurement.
{"formula": "LaY2NpO8", "space_group": "P2/m", "property": "electric field gradients and quadrupole couplings", "method": {"name": "r²SCAN", "program": "dft", "known_error": "In our tests on 74 crystals, 83 quadrupole couplings of various elements lay typically 10% from the measured ones, and within 25% four times in five, though small ones can be far off."}, "notes": ["The gradients are for atoms at rest. Vzz is the tensor's principal value of largest size. A coupling is the size of eQVzz/h, for the isotope's tabulated quadrupole moment Q (Stone, IAEA, INDC(NDS)-0833, 2021). A site's number counts its element's sites in the structure's order.", "Spin–orbit coupling is left out, which can move the gradients at and beside Np. In our tests it moved some heavy elements' by next to nothing, and Bi's in Bi₂Se₃ by over half.", "The remaining notes are on the crystal's structure and ground state.", "The ground state's two gaps alone don't show whether spin–orbit coupling has inverted the bands.", "Where empty 5f levels set the gap, that in r²SCAN can be far narrower than a hybrid functional's, and we haven't tested it against measurement."], "caution": "Some of these results are doubtful; see the notes after them.", "values": {"sites": {"La": {"Vzz_1e21_V_per_m2": -14.4, "asymmetry": 0.53, "Vzz_axis": "at 26° to its shortest bond (to O)", "isotope": "139La", "quadrupole_coupling_size_MHz": 71.6, "highest_NQR_line_MHz": 14.9}, "Y": {"Vzz_1e21_V_per_m2": 7.3, "asymmetry": 0.76}, "Np": {"Vzz_1e21_V_per_m2": null}, "O1": {"Vzz_1e21_V_per_m2": -2.17, "asymmetry": 0.2, "isotope": "17O", "quadrupole_coupling_size_MHz": 1.34, "highest_NQR_line_MHz": 0.4}, "O2": {"Vzz_1e21_V_per_m2": 5.01, "asymmetry": 0.89, "isotope": "17O", "quadrupole_coupling_size_MHz": 3.1, "highest_NQR_line_MHz": 0.835}, "O3": {"Vzz_1e21_V_per_m2": 4.58, "asymmetry": 0.48, "isotope": "17O", "quadrupole_coupling_size_MHz": 2.83, "highest_NQR_line_MHz": 0.816}}}, "structure": {"cell": {"a": 3.926, "b": 7.501, "c": 5.4, "beta": 93.85}, "sites": [["La", "1a", 0, 0, 0], ["Y", "2l", 0.5, 0.245, 0.5], ["Np", "1b", 0, 0.5, 0], ["O", "2m", 0.4911, 0, 0.7372], ["O", "2n", 0.4562, 0.5, 0.2244], ["O", "4o", 0.0265, 0.2868, 0.7597]], "relaxed_in": "r²SCAN", "starting_structure": "a calculated one from the Alexandria database"}, "ground_state": {"method": "r²SCAN", "program": "dft", "energy_above_hull_meV_per_atom": 64, "magnetic_order": "none"}, "notes_on_the_results": {"notes": ["In 10²¹ V/m², Vzz comes out as +46.1 (asymmetry 0.45) at Np. That isn't given as a value, since the f shell may be partly filled, and this calculation can't be relied on for which of its orbitals are filled.", "Where the asymmetry is near 1, Vzz's sign and axis say little."]}, "run_times": {"this_property": ["r²SCAN single point with electric field gradients (12 atoms, 240 k-points): 51 s on 4 vCPUs (Intel Xeon)."]}}